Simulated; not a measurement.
{"what": "The least recoil energy that knocks H off a surface, as in sputtering and in the ion step of plasma atomic layer etching", "surface": "bare Si(100), with buckled dimers (p(2×2)), then modified (added H: 12 in the cell, or 10.2 per nm²)", "kick": "It's given to the H atom, along the outward normal.", "series": "Other records change the material, its ending, the modifier, its coverage, the kicked atoms or the angle.", "method": "Born–Oppenheimer molecular dynamics in plane-wave PAW DFT, with r²SCAN in VASP, a cutoff of 400 eV and no dipole correction. It has a shifted 2×2 mesh, Gaussian smearing of 0.08 eV, whose free energy it follows, and the PAW files H and Si.", "search": "The kicked atoms are given one common velocity, and the rest start still, at 0 K. Velocity Verlet moves them on VASP's forces, with no thermostat and a time step that keeps each move under about 0.1 Å. As bonds stretch, the electrons are solved again from spin-polarised starts, and a lower state is taken. A trial near the threshold then goes back to about where that state became the lower. The energy that it still gains is added to the outward motion of the kicked atoms and their ligands. A trial ends once the leading atom has turned back, or has come clear, with whatever it carries, by 2.5 Å more than the covalent radii's sum and at least 4 Å, or by 0.8 Å less once it's over the whole slab and pulled by under 0.2 eV/Å. One that does neither in 1.6 ps or 700 steps, or that nears the slab's next image, counts as not leaving. One that is clear counts as leaving if it has energy to spare. That is its kinetic energy along the normal, less the binding that remains and the numerical drift of the total energy, of which a hot molecule, or one with atoms that weren't kicked, is charged only its rise's share. The binding comes from the slab and the fragment calculated apart, each neutral and as it stands. Kicks are tried until one that takes it off and one that doesn't lie within 6%. That assumes that a stronger kick never does less, which can fail where the atom runs into others or can take them with it. Where that seemed likely, a weaker kick was tried too.", "limits": "This is one site and one direction, and counts only the first flight. What leaves is taken to be neutral, and the electrons stay in their lowest state that was found. Their total spin is free to change, which a real flight may be too quick for, and would then cost more. There are no vibrations, which would spread the threshold, and no spin–orbit coupling, which would lower it for a heavy open-shell atom. It isn't the ion energy at which sputtering begins, since an ion passes on only part of its energy, and that has to be turned outwards.", "check_against_measurements": "Three thresholds in r²SCAN were checked against electron-beam damage. A threshold's largest part is the energy to free an atom, which was checked by 24 elements' cohesive energies, without zero-point or spin–orbit terms. In r²SCAN those are a mean of 0.36 eV (6%) off, and the differences between elements 0.51 eV (25%), of which 94% have the right sign. The three thresholds meet the marks that were set beforehand, but those differences miss theirs, of 20%, so a comparison between elemental solids is rough. Its bonds to other elements weren't checked.", "slab": "H₂₈Si₅₆, over 118 Å². The slab was cut from the bulk crystal, with 7 atomic layers and an H-capped back. The lowest 2 layers and their H are held. Of the surface before its modification: The p(2×2) buckling stands in for the real face's closely related c(4×2). The modified layer is the lowest, in r²SCAN+rVV10 in our DFT code, of those that learned potentials proposed after 10,985 trial structures. A plasma leaves a layer that is less ordered, and often thicker. Its lattice is r²SCAN+rVV10's, from our DFT code. Its free atoms were relaxed in r²SCAN in VASP, to a largest force of 0.02 eV/Å.", "threshold_in_r²SCAN": {"eV": 3.6, "between_eV": [3.501, 3.694], "found": "as the middle of those two kicks, to within 2.7%", "the_H_leaves_just_above_it_as": "H", "ratio_to_the_frozen_removal_energy": 1.03}, "the_kicked_atoms": {"about": "In r²SCAN, before the kick. Bonds are judged by distance, up to 1.25 times the covalent radii's sum, but none is counted between a compound's cations, and only one for an H on a non-metal. Bader's charges scatter by about 0.1 e between like atoms, and divide a bond between the host's own atoms unreliably.", "kicked_mass_Da": 1.0, "depth_of_the_H_under_the_highest_atom_Å": 0.0, "bonds_to_the_rest_Å": {"H–Si": [1.49]}, "Bader_charges_e": {"the_kicked_H": -0.61, "mean_of_the_atoms_that_hold_it": {"Si": 0.58}}, "the_slab's_gap_on_these_k_points_eV": 1.8}, "frozen_removal_energy": {"about": "The energy to take the kicked atoms far away with every atom frozen, theirs and the slab's, as single points on the r²SCAN structure. The slab and the free atoms are each neutral, and each the lowest that a few starting spins led to. The other methods start from r²SCAN's electronic states, and only rVV10 has long-range dispersion. Nothing relaxes, so it's more than a desorption energy.", "eV": {"r²SCAN": 3.5, "r²SCAN+rVV10": 3.51, "PBEsol": 3.5, "RPBE": 3.34, "HSE06": 3.48}, "the_methods": "agree that it costs energy", "spread_eV": 0.17, "spread_%_of_r²SCAN's": 5.0, "moments_in_r²SCAN_μB": {"free H": 1, "the slab that is left": 1.0}}, "trials_in_r²SCAN": [{"kick_eV": 3.501, "outcome": "the H turned back", "after_fs": 42, "steps_calculated": 40, "highest_rise_Å": 2.21, "gained_by_changes_of_spin_state_eV": 0.03, "drift_of_the_total_energy_%_of_the_kick": -0.2}, {"kick_eV": 3.694, "outcome": "H leaves", "after_fs": 20, "steps_calculated": 33, "highest_rise_Å": 2.38, "kinetic_energy_along_the_normal_eV": 0.17, "binding_that_remains_eV": 0.08, "spare_eV": 0.09, "gained_by_changes_of_spin_state_eV": 0.03, "drift_of_the_total_energy_%_of_the_kick": -0.1}, {"kick_eV": 5.2, "outcome": "H leaves", "after_fs": 10, "steps_calculated": 26, "highest_rise_Å": 2.31, "kinetic_energy_along_the_normal_eV": 1.73, "binding_that_remains_eV": 0.09, "spare_eV": 1.65, "gained_by_changes_of_spin_state_eV": 0.01, "drift_of_the_total_energy_%_of_the_kick": -0.1}], "the_slowest_flight_that_left": {"about": "In r²SCAN, after the kick of 3.694 eV. The rise, the kinetic energy and the pull are along the normal, for the centre of mass of the kicked atoms with any ligands that hung on them, less any that have broken away. Their moment is that within the PAW spheres, which hold only part of it.", "columns": ["fs", "rise_Å", "kinetic_energy_eV", "the_cell's_potential_energy_eV", "pull_back_eV_per_Å", "moment_μB"], "rows": [[2.14, 0.53, 2.6, 1.09, 2.89, 0.0], [4.94, 1.05, 1.19, 2.46, 2.36, 0.0], [9.15, 1.56, 0.52, 3.1, 0.8, 0.32], [15.17, 2.06, 0.25, 3.37, 0.33, 0.36]], "hardest_pull_eV_per_Å": 2.89, "at_a_rise_of_Å": 0.53, "as_H_comes_clear": {"angle_from_the_normal_deg": 26, "kinetic_energy_of_its_sideways_motion_eV": 0.04, "kinetic_energy_of_the_slab_eV": 0.03, "largest_move_of_an_atom_of_the_slab_Å": 0.08}}, "least_energy_of_a_particle_that_could_give_the_kick": {"about": "By the kinematics of one elastic head-on collision, from the r²SCAN threshold. They hold only for one direct hit from behind the atom, as by an electron that has crossed a thin foil, and aren't thresholds for a plasma's ions.", "an_ion_eV": {"He": 5.6, "Ne": 19.8, "Ar": 37.5, "Kr": 76.6, "Xe": 119.0}, "an_electron_keV": 1.65}, "tests_of_the_method": {"The frozen removal energy in r²SCAN on a Γ-centred 3×3 mesh": {"eV": 3.5, "difference_eV": 0.0, "difference_%": 0.0}}, "structure": {"about": "In Å, with atoms counted from 0.", "cell": [[10.872, 0.0, 0.0], [0.0, 10.872, 0.0], [0.0, 0.0, 24.3]], "symbols": ["Si", "Si", "Si", "Si", "Si", "Si", "Si", "Si", "Si", "Si", "Si", "Si", "Si", "Si", "Si", "Si", "H", "H", "H", "H", "H", "H", "H", "H", "H", "H", "H", "H", "H", "H", "H", "H", "Si", "Si", "Si", "Si", "Si", "Si", "Si", "Si", "Si", "Si", "Si", "Si", "Si", "Si", "Si", "Si", "Si", "Si", "Si", "Si", "Si", "Si", "Si", "Si", "Si", "Si", "Si", "Si", "Si", "Si", "Si", "Si", "Si", "Si", "Si", "Si", "Si", "Si", "Si", "Si", "H", "H", "H", "H", "H", "H", "H", "H", "H", "H", "H", "H"], "positions": [[5.436, 5.436, 2.928], [8.154, 8.154, 2.928], [5.436, 0.0, 2.928], [8.154, 2.718, 2.928], [0.0, 5.436, 2.928], [2.718, 8.154, 2.928], [0.0, 0.0, 2.928], [2.718, 2.718, 2.928], [9.513, 6.795, 4.287], [1.359, 9.513, 4.287], [9.513, 1.359, 4.287], [1.359, 4.077, 4.287], [4.077, 6.795, 4.287], [6.795, 9.513, 4.287], [4.077, 1.359, 4.287], [6.795, 4.077, 4.287], [4.622, 4.638, 2.007], [6.25, 6.233, 2.007], [7.356, 7.339, 2.007], [8.951, 8.968, 2.007], [4.644, 10.056, 2.0], [6.227, 0.815, 2.0], [7.338, 1.927, 2.0], [8.969, 3.509, 2.0], [0.791, 6.251, 2.0], [10.08, 4.62, 2.0], [3.533, 8.945, 2.0], [1.903, 7.362, 2.0], [0.814, 0.798, 2.007], [10.057, 10.074, 2.007], [1.92, 1.904, 2.007], [3.515, 3.532, 2.007], [8.155, 5.421, 5.647], [0.005, 8.137, 5.641], [8.14, 0.001, 5.641], [10.866, 2.736, 5.641], [2.716, 5.451, 5.647], [5.416, 8.16, 5.647], [2.731, 10.871, 5.641], [5.455, 2.712, 5.647], [1.357, 6.796, 7.037], [4.072, 9.518, 7.037], [1.385, 1.389, 6.96], [4.11, 4.107, 6.97], [6.761, 6.765, 6.97], [9.486, 9.483, 6.96], [6.799, 1.355, 7.037], [9.514, 4.076, 7.037], [0.0, 5.436, 8.414], [2.691, 8.181, 8.411], [0.0, 0.001, 8.227], [2.764, 2.765, 8.301], [5.435, 5.436, 8.389], [8.107, 8.107, 8.301], [5.435, 10.872, 8.414], [8.18, 2.692, 8.411], [4.064, 6.807, 9.741], [6.837, 9.479, 9.722], [4.034, 1.393, 9.722], [6.807, 4.065, 9.741], [9.478, 6.838, 9.722], [1.281, 9.591, 9.708], [9.59, 1.282, 9.708], [1.393, 4.034, 9.723], [2.59, 5.543, 11.062], [5.331, 8.278, 11.062], [2.21, 0.504, 10.93], [5.538, 2.597, 11.063], [8.278, 5.331, 11.062], [10.367, 8.663, 10.93], [8.661, 10.368, 10.93], [0.504, 2.21, 10.93], [-1.602, 4.388, 11.655], [1.597, 6.488, 11.649], [8.313, 10.736, 12.332], [0.136, 2.557, 12.332], [6.478, 1.608, 11.664], [4.867, 3.303, 12.183], [2.558, 0.137, 12.332], [3.288, 4.881, 12.194], [10.735, 8.316, 12.332], [7.577, 5.996, 12.189], [5.995, 7.577, 12.19], [4.387, 9.269, 11.654]], "held_atoms": [0, 1, 2, 3, 4, 5, 6, 7, 8, 9, 10, 11, 12, 13, 14, 15, 16, 17, 18, 19, 20, 21, 22, 23, 24, 25, 26, 27, 28, 29, 30, 31], "kicked_atoms": [74], "direction_of_the_kick": [0, 0, 1], "moves_of_over_0.2_Å_by_the_end_of_the_trial_at_3.694_eV": {"H 74": [0.33, -0.36, 2.38]}}, "run_times": ["r²SCAN relaxation in VASP (84 atoms): 215 s on 32 vCPUs (AMD EPYC).", "single point in VASP (r²SCAN), 6 runs (83 to 84 atoms): 63 to 376 s each on 32 vCPUs (AMD EPYC, Intel Xeon).", "single points of a free atom or molecule in VASP, in several spin states (r²SCAN) (1 atoms): 19 s on 16 vCPUs (Intel Xeon).", "a leg of a r²SCAN trajectory in VASP, 3 runs (84 atoms): 1,424 to 4,575 s each on 32 vCPUs (AMD EPYC, Intel Xeon).", "single points in VASP (r²SCAN, r²SCAN+rVV10, PBEsol, RPBE), 2 runs (83 to 84 atoms): 128 to 473 s each on 32 vCPUs (AMD EPYC).", "single points of a free atom or molecule in VASP, in several spin states (r²SCAN, r²SCAN+rVV10, PBEsol, RPBE) (1 atoms): 44 s on 16 vCPUs (Intel Xeon).", "r²SCAN single point in VASP, with Bader's charges by critic2 (84 atoms): 77 s on 32 vCPUs (Intel Xeon).", "single points in VASP (r²SCAN, HSE06), 2 runs (83 to 84 atoms): 353 to 890 s each on 32 vCPUs (Intel Xeon).", "single points of a free atom or molecule in VASP, in several spin states (r²SCAN, HSE06) (1 atoms): 64 s on 16 vCPUs (AMD EPYC)."]}